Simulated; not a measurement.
{"series": "Core levels after adsorption of the fluoromethanes on bare TiN(100)", "what_changes": "the number of F", "about": "These values are gathered from the members' own records, and the series may have further members that aren't given here. A pair of members is compared in the methods that have both. The methods disagree on it if two put it in opposite orders, each by more than any stated margin, and it's otherwise too close to tell if one is within that margin. Signs are counted likewise. A percentage is null where the mean size is within the margin. Agreement between methods doesn't show that they're right.", "quantities": [{"quantity": "F 1s binding energy from the Fermi level, in eV", "methods_and_checks": ["Plane-wave PAW DFT in VASP 6.6.1, as the difference of total energies with and without a core hole, corrected on a surface for the hole's periodic images. Each functional takes the same structure, which r²SCAN+rVV10 in our DFT code relaxed, mostly from a learned potential's proposal. Each element's binding energies are tied to one measured line, so the functionals' agreement on their size shows little, and it's their changes between members that test them. The runs have a frozen core, and on our test molecules r²SCAN's 2p shifts of Al, Si, P and S were on average 6 to 7% larger than all-electron PySCF's, by up to 0.6 eV, and some metals' were off by as large a share or more. A small shift whose initial- and final-state parts nearly cancel can be off by a larger one. A member with unlike atoms of an element gives the sort that its note names. Unless the quantity names an element, that atom can be of another element from one member to the next, as the one that binds comes first. Outside metals each face has its own zero, its vacuum level, so a change of binding energy between faces includes that of their potentials, and spectra wouldn't show it as it stands. Members can differ in their site and coverage, and their own records have the known errors."], "members": [{"member": "CH3F", "note": "1s of F in CH3F, bonded to C, and to Ti of the surface; its sort is unchecked against measurements", "r²SCAN": 688.06, "RPBE": 687.79, "PBEsol": 687.83}, {"member": "CH2F2", "note": "1s of F in CH2F2, bonded to C, and to Ti of the surface; its own record has a doubt; its sort is unchecked against measurements. With a hole in every cell the work function is under 2 eV, so the species probably draws too many electrons.", "r²SCAN": 689.05, "RPBE": 688.74, "PBEsol": 688.76}], "agreement": {"margin": 0.1, "all methods": {"on_each_member's_sign": {"agree": 2, "disagree": 0}, "on_each_pair's_order": {"agree": 1, "disagree": 0}}, "RPBE against r²SCAN": {"on_each_member's_sign": {"agree": 2, "disagree": 0}, "on_each_pair's_order": {"agree": 1, "disagree": 0}, "mean_difference": -0.29, "mean_absolute_difference_as_percent_of_the_mean_size": 0.0, "mean_absolute_difference_in_changes_between_members_as_percent_of_their_mean_size": 4.0}, "PBEsol against r²SCAN": {"on_each_member's_sign": {"agree": 2, "disagree": 0}, "on_each_pair's_order": {"agree": 1, "disagree": 0}, "mean_difference": -0.26, "mean_absolute_difference_as_percent_of_the_mean_size": 0.0, "mean_absolute_difference_in_changes_between_members_as_percent_of_their_mean_size": 6.1}}}, {"quantity": "shift of the named atom's line from the free molecule's, in eV", "methods_and_checks": ["Plane-wave PAW DFT in VASP 6.6.1, as the difference of total energies with and without a core hole, corrected on a surface for the hole's periodic images. Each functional takes the same structure, which r²SCAN+rVV10 in our DFT code relaxed, mostly from a learned potential's proposal. Each element's binding energies are tied to one measured line, so the functionals' agreement on their size shows little, and it's their changes between members that test them. The runs have a frozen core, and on our test molecules r²SCAN's 2p shifts of Al, Si, P and S were on average 6 to 7% larger than all-electron PySCF's, by up to 0.6 eV, and some metals' were off by as large a share or more. A small shift whose initial- and final-state parts nearly cancel can be off by a larger one. A member with unlike atoms of an element gives the sort that its note names. Unless the quantity names an element, that atom can be of another element from one member to the next, as the one that binds comes first. Outside metals each face has its own zero, its vacuum level, so a change of binding energy between faces includes that of their potentials, and spectra wouldn't show it as it stands. Members can differ in their site and coverage, and their own records have the known errors."], "members": [{"member": "CH3F", "note": "1s of F in CH3F, bonded to C, and to Ti of the surface; counted from free CH3F's F bonded to C; its sort is unchecked against measurements", "r²SCAN": -2.08, "RPBE": -2.42, "PBEsol": -2.23}, {"member": "CH2F2", "note": "1s of F in CH2F2, bonded to C, and to Ti of the surface; counted from free CH2F2's F bonded to C; its own record has a doubt; its sort is unchecked against measurements. With a hole in every cell the work function is under 2 eV, so the species probably draws too many electrons.", "r²SCAN": -1.95, "RPBE": -2.26, "PBEsol": -2.1}], "agreement": {"margin": 0.1, "all methods": {"on_each_member's_sign": {"agree": 2, "disagree": 0}, "on_each_pair's_order": {"agree": 1, "disagree": 0}}, "RPBE against r²SCAN": {"on_each_member's_sign": {"agree": 2, "disagree": 0}, "on_each_pair's_order": {"agree": 1, "disagree": 0}, "mean_difference": -0.325, "mean_absolute_difference_as_percent_of_the_mean_size": 16.1, "mean_absolute_difference_in_changes_between_members_as_percent_of_their_mean_size": 23.1}, "PBEsol against r²SCAN": {"on_each_member's_sign": {"agree": 2, "disagree": 0}, "on_each_pair's_order": {"agree": 1, "disagree": 0}, "mean_difference": -0.15, "mean_absolute_difference_as_percent_of_the_mean_size": 7.4, "mean_absolute_difference_in_changes_between_members_as_percent_of_their_mean_size": 0.0}}}, {"quantity": "C 1s binding energy from the Fermi level, in eV", "methods_and_checks": ["Plane-wave PAW DFT in VASP 6.6.1, as the difference of total energies with and without a core hole, corrected on a surface for the hole's periodic images. Each functional takes the same structure, which r²SCAN+rVV10 in our DFT code relaxed, mostly from a learned potential's proposal. Each element's binding energies are tied to one measured line, so the functionals' agreement on their size shows little, and it's their changes between members that test them. The runs have a frozen core, and on our test molecules r²SCAN's 2p shifts of Al, Si, P and S were on average 6 to 7% larger than all-electron PySCF's, by up to 0.6 eV, and some metals' were off by as large a share or more. A small shift whose initial- and final-state parts nearly cancel can be off by a larger one. A member with unlike atoms of an element gives the sort that its note names. Unless the quantity names an element, that atom can be of another element from one member to the next, as the one that binds comes first. Outside metals each face has its own zero, its vacuum level, so a change of binding energy between faces includes that of their potentials, and spectra wouldn't show it as it stands. Members can differ in their site and coverage, and their own records have the known errors."], "members": [{"member": "CH3F", "note": "1s of C in CH3F, bonded to 3 H and F; its own record has a doubt; its sort is unchecked against measurements. With a hole in every cell the work function is under 2 eV, so the species probably draws too many electrons.", "r²SCAN": 288.22, "RPBE": 287.95, "PBEsol": 287.87}, {"member": "CH2F2", "note": "1s of C in CH2F2, bonded to 2 H and 2 F; its own record has a doubt; its sort is unchecked against measurements. With a hole in every cell the work function is under 2 eV, so the species probably draws too many electrons.", "r²SCAN": 290.96, "RPBE": 290.55, "PBEsol": 290.5}], "agreement": {"margin": 0.1, "all methods": {"on_each_member's_sign": {"agree": 2, "disagree": 0}, "on_each_pair's_order": {"agree": 1, "disagree": 0}}, "RPBE against r²SCAN": {"on_each_member's_sign": {"agree": 2, "disagree": 0}, "on_each_pair's_order": {"agree": 1, "disagree": 0}, "mean_difference": -0.34, "mean_absolute_difference_as_percent_of_the_mean_size": 0.1, "mean_absolute_difference_in_changes_between_members_as_percent_of_their_mean_size": 5.1}, "PBEsol against r²SCAN": {"on_each_member's_sign": {"agree": 2, "disagree": 0}, "on_each_pair's_order": {"agree": 1, "disagree": 0}, "mean_difference": -0.405, "mean_absolute_difference_as_percent_of_the_mean_size": 0.1, "mean_absolute_difference_in_changes_between_members_as_percent_of_their_mean_size": 4.0}}}, {"quantity": "shift from the substrate's own line, of a surface atom that the species has changed, in eV", "methods_and_checks": ["Plane-wave PAW DFT in VASP 6.6.1, as the difference of total energies with and without a core hole, corrected on a surface for the hole's periodic images. Each functional takes the same structure, which r²SCAN+rVV10 in our DFT code relaxed, mostly from a learned potential's proposal. Each element's binding energies are tied to one measured line, so the functionals' agreement on their size shows little, and it's their changes between members that test them. The runs have a frozen core, and on our test molecules r²SCAN's 2p shifts of Al, Si, P and S were on average 6 to 7% larger than all-electron PySCF's, by up to 0.6 eV, and some metals' were off by as large a share or more. A small shift whose initial- and final-state parts nearly cancel can be off by a larger one. A member with unlike atoms of an element gives the sort that its note names. Unless the quantity names an element, that atom can be of another element from one member to the next, as the one that binds comes first. Outside metals each face has its own zero, its vacuum level, so a change of binding energy between faces includes that of their potentials, and spectra wouldn't show it as it stands. Members can differ in their site and coverage, and their own records have the known errors."], "members": [{"member": "CH3F", "note": "2p3/2 of surface Ti bonded to 5 N, and to F of the species; its sort is unchecked against measurements", "r²SCAN": 0.14, "RPBE": 0.1, "PBEsol": 0.11}, {"member": "CH2F2", "note": "2p3/2 of surface Ti bonded to 5 N, and to F of the species; its sort is unchecked against measurements", "r²SCAN": 0.09, "RPBE": 0.06, "PBEsol": 0.06}], "agreement": {"margin": 0.1, "all methods": {"on_each_member's_sign": {"agree": 0, "disagree": 0, "too_close_to_tell": 2}, "on_each_pair's_order": {"agree": 0, "disagree": 0, "too_close_to_tell": 1}}, "RPBE against r²SCAN": {"on_each_member's_sign": {"agree": 0, "disagree": 0, "too_close_to_tell": 2}, "on_each_pair's_order": {"agree": 0, "disagree": 0, "too_close_to_tell": 1}, "mean_difference": -0.035, "mean_absolute_difference_as_percent_of_the_mean_size": 30.4, "mean_absolute_difference_in_changes_between_members_as_percent_of_their_mean_size": null}, "PBEsol against r²SCAN": {"on_each_member's_sign": {"agree": 1, "disagree": 0, "too_close_to_tell": 1}, "on_each_pair's_order": {"agree": 0, "disagree": 0, "too_close_to_tell": 1}, "mean_difference": -0.03, "mean_absolute_difference_as_percent_of_the_mean_size": 26.1, "mean_absolute_difference_in_changes_between_members_as_percent_of_their_mean_size": null}}}]}